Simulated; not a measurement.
{"formula": "Y8Ge3PTe4", "space_group": "R-3m", "property": "electric field gradients and quadrupole couplings", "method": {"name": "r²SCAN+rVV10", "program": "dft", "known_error": "In our tests on 74 crystals, 83 quadrupole couplings of various elements lay typically 10% from the measured ones, and within 25% four times in five, though small ones can be far off."}, "notes": ["The gradients are for atoms at rest. Vzz is the tensor's principal value of largest size. A coupling is the size of eQVzz/h, for the isotope's tabulated quadrupole moment Q (Stone, IAEA, INDC(NDS)-0833, 2021). A site's number counts its element's sites in the structure's order.", "Spin–orbit coupling is left out, which can move the gradients at and beside Te. In our tests it moved some heavy elements' by next to nothing, and Bi's in Bi₂Se₃ by over half."], "caution": "Some of these results are doubtful; see the notes after them.", "structure": {"cell": {"a": 8.41, "c": 21.139}, "sites": [["Y", "6c", 0, 0, 0.24], ["Y", "18h", 0.1665, 0.8335, 0.5723], ["Ge", "9d", 0.5, 0, 0.5], ["P", "3b", 0, 0, 0.5], ["Te", "3a", 0, 0, 0], ["Te", "9e", 0.5, 0, 0]], "relaxed_in": "r²SCAN+rVV10", "starting_structure": "a calculated one from the Alexandria database"}, "values": {"sites": {"Y1": {"Vzz_1e21_V_per_m2": 0.54, "asymmetry": 0.0}, "Y2": {"Vzz_1e21_V_per_m2": 1.77, "asymmetry": 0.48}, "Ge": {"Vzz_1e21_V_per_m2": 0.94, "asymmetry": 0.54, "Vzz_axis": "at 62° to its shortest bond (to Y)", "isotope": "73Ge", "quadrupole_coupling_size_MHz": 4.44, "highest_NQR_line_MHz": 0.722}, "P": {"Vzz_1e21_V_per_m2": 0.49, "asymmetry": 0.0}, "Te1": {"Vzz_1e21_V_per_m2": 0.79, "asymmetry": 0.0}, "Te2": {"Vzz_1e21_V_per_m2": 2.75, "asymmetry": 0.31}}}, "ground_state": {"method": "r²SCAN+rVV10", "program": "dft", "energy_above_hull_meV_per_atom": 0, "magnetic_order": "none"}, "notes_on_the_results": {"notes": ["At Ge, a coarser mesh of k-points changes the gradient by 9%.", "By Löwdin's projections, Ge's p orbital along the axis of Vzz holds 1.17 electrons, and the two across it 1.15 each on average. These counts move charge from anions to cations, so they compare only between sites with like neighbours, and to about 0.03 electron. In our tests an imbalance of under 0.2 electron followed the gradient poorly.", "At Y1, Y2, P, Te1 and Te2, a coarser mesh of k-points may change the gradient by up to a quarter, or by 0.04 × 10²¹ V/m² where it is small."]}, "run_times": {"this_property": ["r²SCAN+rVV10 single point with electric field gradients, 2 runs (16 atoms): 14 s (6×6×6 k-mesh) and 22 s (448 k-points) on 16 vCPUs (AMD EPYC).", "r²SCAN+rVV10 single point (16 atoms, 8×8×8 k-mesh): 31 s on 16 vCPUs (AMD EPYC).", "Together these used 18 vCPU-minutes."]}}